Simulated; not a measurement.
{"formula": "BaSrCu2S2F2", "space_group": "P4mm", "property": "surface energy and band edges", "of": {"face": "(1 0 1)", "terminations": ["S, with Cu at 0.55 Å beneath it as cut", "S, with F at 0.48 Å beneath it as cut"]}, "method": {"name": "r²SCAN on a slab", "program": "dft"}, "notes": ["The slab's two sides differ, so its energy and stress are their means, and any pair of numbers is in the order of the terminations.", "The slab is bare and stoichiometric. A learned potential (PET-OMat) chose its cut.", "The remaining notes are on the crystal's structure and ground state.", "r²SCAN puts Cu's and Ag's filled d levels too high, so such a compound's gap is typically 0.6 to 1.1 eV too narrow, and can close."], "caution": "Some of these results are doubtful; see the notes after them.", "structure": {"cell": {"a": 4.012, "c": 8.879}, "sites": [["Ba", "1a", 0, 0, 0], ["Sr", "1b", 0.5, 0.5, 0.3485], ["Cu", "2c", 0.5, 0, 0.6664], ["S", "1a", 0, 0, 0.5169], ["S", "1b", 0.5, 0.5, 0.8195], ["F", "2c", 0.5, 0, 0.1887]], "relaxed_in": "r²SCAN", "starting_structure": "a calculated one from the Open Quantum Materials Database", "slab": {"atoms": 40, "thickness_A": 18.3, "surface_cell": {"a": 4.01, "b": 9.74, "gamma": 90.0}}}, "values": {"mean_surface_energy_J_per_m2": null, "ionisation_energy_eV": null, "electron_affinity_eV": null}, "ground_state": {"method": "r²SCAN", "program": "dft", "energy_above_hull_meV_per_atom": 8, "magnetic_order": "none"}, "notes_on_the_results": {"notes": ["Those differ slightly, which adds to the error of any difference between the runs, and can by itself fail a check.", "As cut, the slab has an electric field inside, from a polar cut or from charge that passes between its sides, and it wasn't relaxed. Another termination of this face needn't have one. Such a field tilts a slab's levels, and makes its energy depend on its thickness. So its figures are unreliable, and none is given as a value.", "The cut breaks 5.1 Ba–S (3.26 Å), 5.1 Cu–S (2.41 to 2.42 Å), 5.1 Sr–S (3.21 Å), 2.6 Ba–F (2.61 Å) and 2.6 Sr–F (2.46 Å) bonds per nm², besides 5.1 Cu–Cu (2.84 Å) contacts, for the two new faces together."], "on_the_method": {"known_error": "None applies, since it gives no value."}}, "run_times": {"this_property": ["The learned potential PET-OMat, first guess at the structure, which DFT may not use (8 atoms): 7 s on 4 vCPUs (AMD EPYC).", "The learned potential PET-OMat, screening and relaxations of candidate slabs, 4 runs (at most 128 atoms): from 30 s (1 face) to 3.3 min (13 faces) on 16 vCPUs, summing to 5.3 min.", "r²SCAN single point, 10 runs: from 21 s (40 atoms, 15 k-points, cell with vacuum) to 11 min (96 atoms, 35 k-points, cell with vacuum) on 16 vCPUs (Intel Xeon), summing to 18 min.", "r²SCAN single point, 10 runs: from 13 s (8 atoms, 90 k-points) to 2.2 min (8 atoms, 1,512 k-points) on 4 vCPUs (Intel Xeon), summing to 6.2 min.", "r²SCAN relaxation in a fixed cell, 4 runs (cell with vacuum): from 21 s (24 atoms, 8 k-points, 5 steps) to 59 s (40 atoms, 18 k-points, 8 steps) on 16 vCPUs (Intel Xeon), summing to 2.6 min.", "r²SCAN single point with band energies, 2 runs (40 atoms, cell with vacuum): 53 s (21 k-points, bands at 21 k-points) and 86 s (15 k-points, bands at 26 k-points) on 16 vCPUs (Intel Xeon).", "r²SCAN single point with band energies, 2 runs (8 atoms, bands at 1 k-point): 10 s (75 k-points) and 12 s (64 k-points) on 4 vCPUs (Intel Xeon).", "HSE06 single point, 3 runs: from 14 s (8 atoms, 64 k-points) to 2.3 min (24 atoms, 8 k-points, cell with vacuum) on 16 vCPUs, summing to 3.3 min.", "r²SCAN single point, 6 runs (cell with vacuum): from 49 s (40 atoms, 15 k-points) to 7.8 min (48 atoms, 100 k-points) on 16 vCPUs (Intel Xeon), summing to 21 min.", "r²SCAN relaxation in a fixed cell, 3 runs (cell with vacuum): from 99 s (32 atoms, 9 k-points, 6 steps) to 12 min (48 atoms, 49 k-points, 6 steps) on 16 vCPUs (Intel Xeon), summing to 17 min.", "Together these used 19 vCPU-hours.", "These runs were for 6 cuts of its faces together."]}}